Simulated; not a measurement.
{"formula": "Ni2HfGa", "space_group": "Fm-3m", "property": "relaxed structure and ground state", "method": {"name": "rev-vdW-DF2", "program": "VASP 6.6.1", "in_general": "The crystal is relaxed with density functional theory in VASP, a plane-wave PAW code, using rev-vdW-DF2, a nonlocal van der Waals functional, with spin. DFT starts from a learned potential's guess (PET-MAD or PET-OMat) where that lies near the starting structure, and from the starting structure too where the guess goes far. A few collinear magnetic orders are tried wherever a moment survives, and the relaxation keeps the starting symmetry unless such an order lowers it. All this is at 0 K, for perfectly ordered crystals, without zero-point energy, spin–orbit coupling or a Hubbard U. VASP gives the energies, forces and stresses, and our own optimiser moves the atoms and the cell, with the stress corrected for the finite cutoff."}, "values": {"volume_Å3_per_atom": 13.81, "density_g_per_cm3": 10.99, "formation_energy_eV_per_atom": -0.564, "band_gap_eV": 0.0, "magnetic_order": "none"}, "structure": {"cell": {"a": 6.045}, "sites": [["Ni", "8c", 0.25, 0.25, 0.25], ["Hf", "4a", 0, 0, 0], ["Ga", "4b", 0.5, 0.5, 0.5]], "relaxed_in": "rev-vdW-DF2", "starting_structure": "a measured one from the Crystallography Open Database", "before_relaxation": {"space_group": "Fm-3m", "cell": {"a": 6.045}, "sites": [["Ni", "8c", 0.25, 0.25, 0.25], ["Hf", "4a", 0, 0, 0], ["Ga", "4b", 0.5, 0.5, 0.5]]}}, "measured": ["Measured at an unlisted temperature: a = 6.045 Å (Materials Letters 1, 90, 1983; COD 1523077). The relaxed volume is the same."], "notes_on_the_results": {"notes": ["Relaxed Ni₂HfGa: space group Fm-3m, 4 atoms in the primitive cell, 13.81 Å³ per atom, 10.99 g/cm³", "Neighbours: Ni has 4 Hf at 2.62 Å, 4 Ga at 2.62 Å and 6 Ni at 3.02 Å. Hf has 8 Ni at 2.62 Å and 6 Ga at 3.02 Å. Ga has 8 Ni at 2.62 Å and 6 Hf at 3.02 Å.", "Formation energy: −0.564 eV per atom, from ferromagnetic fcc Ni (space group Fm-3m), hcp Hf (space group P6_3/mmc) and α-Ga (space group Cmce).", "Magnetism: no moments. No lower state came from starting with parallel or opposed spins.", "Band gap (rev-vdW-DF2): none, so it is a metal. The density of states at the Fermi level, averaged over about 0.1 eV, is 0.72 per eV per atom."]}, "run_times": {"this_calculation": ["VASP, rev-vdW-DF2 single point, 11 runs (light settings): from 20 s (4 atoms, 432 k-points, spin-polarised) to 2.2 min (8 atoms, 256 k-points, spin-polarised) on 16 vCPUs, summing to 11 min.", "The learned potential PET-OMat, finite-difference Hessian to precondition DFT's relaxation, 2 runs (4 atoms): 8 to 9 s each on 4 vCPUs (AMD EPYC).", "VASP, rev-vdW-DF2 relaxation, 2 runs (4 atoms, 3 steps): 74 s (7×7×7 k-mesh) and 2.2 min (2,000 k-points) on 16 vCPUs (AMD EPYC).", "VASP, rev-vdW-DF2 single point with band energies (4 atoms, 9×9×9 k-mesh, bands at 72 k-points): 43 s on 16 vCPUs (AMD EPYC).", "Together these used 4.0 vCPU-hours."]}}